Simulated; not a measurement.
{"formula": "CaPt2B", "space_group": "P6_222", "property": "optical response and colour of a metal", "method": {"name": "r²SCAN", "program": "dft", "known_error": "In our tests on 21 metals, its reflectance near 633 nm missed the measured one by 4 percentage points in the median, but by 19 to 28 in copper, TiN and AuAl₂, and in an earlier test by 38 in VN."}, "notes": ["The spectrum is that of independent particles, without local fields or spin–orbit coupling. The free electrons' damping isn't calculated, but taken as 0.1 eV. The transitions between bands are smeared by 0.1 eV, and their lifetimes, which would smooth peaks and dips, are left out.", "A reflectance is a flat surface's at normal incidence, and the colour is that of its mirror reflection in daylight. They and ε are means over polarisations. The film is free-standing and has that mean ε, and the sunlight is AM1.5G. The sphere is far smaller than the wavelength, and a value for a range is a mean over photon energy. The dip is the lowest clear local minimum from 390 to 750 nm, and its place is only rough.", "The lowest plasmon is taken as the first energy at which ε₁ rises through zero with an ε₂ under 2, or under 5 if that zero is sharp. The strongest peak of energy loss can lie far higher. Over 8 eV ε₁ often grazes zero, so the plasmon can be many eV wide, and another zero could have counted. Its energy hasn't been tested against measurement."], "values": {"unscreened_plasma_energy_of_free_electrons_eV": 3.29, "least_unscreened_plasma_energy_over_polarisations_eV": 2.59, "polarisation_of_plasmon_and_onset": "along c", "lowest_plasmon_eV": 11.05, "interband_onset_eV": null, "reflectance_percent": {"450 nm": 48, "550 nm": 52, "633 nm": 54, "650 nm": 53}, "permittivity_at_633_nm": {"ε1": 1.3, "ε2": 22}, "dip_in_reflectance": {"wavelength_nm": 390, "reflectance_percent": 40}, "interband_ε2": {"0.5 eV": 85, "0.75 eV": 28, "1 eV": 20, "1.25 eV": 20, "1.5 eV": 25, "2 eV": 22, "3 eV": 9.5, "5 eV": 6.6}, "colour_CIELAB": {"L*": 78, "a*": 0, "b*": 5, "C*": 5}, "sunlight_absorbed_by_an_opaque_piece_percent": 44, "daylight_through_a_10_nm_film_percent": 25, "width_of_hyperbolic_range_eV": 0.0, "absorption_of_a_small_sphere_in_water_um2_per_um3": {"400 to 700 nm": 19, "700 to 1350 nm": 6.0}, "mean_interband_ε2_from_800_to_2500_nm": 30}, "structure": {"cell": {"a": 5.491, "c": 7.472}, "sites": [["Ca", "3c", 0.5, 0, 0], ["Pt", "6i", 0.1462, 0.2924, 0], ["B", "3d", 0.5, 0, 0.5]], "relaxed_in": "r²SCAN", "starting_structure": "a calculated one, made by putting other elements into a structure from the Materials Project or the Crystallography Open Database and relaxing it with the learned potential PET-OMat"}, "ground_state": {"method": "r²SCAN", "program": "dft", "energy_above_hull_meV_per_atom": 0, "magnetic_order": "none"}, "notes_on_the_results": {"notes": ["The free electrons' plasma energy is 3.29 eV (2.6 across c and 4.4 along c). The plasmon is given for light polarised along c, where the crystal conducts best. That polarisation's ε₁ first rises through zero at 2.19 eV, but with an ε₂ of 11 that is too damped to count as a plasmon. The lowest zero that is sharp, or has little loss, is the plasmon at 11.05 eV.", "For light polarised along c, the ε₂ of the transitions between bands is already over 1 at 0.3 eV, the lowest energy that is looked at, so no onset is given. A clear window, in which it stays under 1 just above the plasmon, is looked for only where the plasmon lies under 5 eV.", "At 633 nm, by axis, ε is 2.0 + 26i across c and −0.15 + 14i along c. Depending on the polarisation, it reflects 57% across c and 48% along c, a contrast of 9 points.", "The absorption of a small sphere of it in water has no strong, clear peak between 0.5 and 5 eV, but rises to 66 μm² per μm³ by 5 eV. The sphere's plasmon needs ε₁ near −3.5 and a small ε₂.", "From 3.26 eV to 4.93 eV, ε₁ is negative for one polarisation and positive for another, and that is the widest of several such stretches. But to count as hyperbolic it has to be larger in size than ε₂ in both, and no such range is 0.05 eV wide. Within that stretch it comes nearest at 4.49 eV, where ε is −1.3 + 7.0i across c and 1.8 + 9.4i along c."]}, "run_times": {"this_property": ["r²SCAN single point with independent-particle optics (12 atoms, 384 k-points, 179 bands, k·p interpolation between the k-points): 2.5 min on 4 vCPUs (AMD EPYC)."]}}